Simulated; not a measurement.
{"formula": "VMn2Al3", "space_group": "P4mm", "property": "plasma frequency and Fermi velocity", "method": {"name": "r²SCAN", "program": "The DFT code and BoltzTraP2 26.3.1", "known_error": "In our tests on 28 metals, its plasma frequencies missed the measured ones by 13% in the median and were mostly too high, most of all in the magnets Fe and FeSn, at 1.7 and 2.6 times the measured."}, "notes": ["BoltzTraP2 interpolated the bands from 234 irreducible k-points. The sums over the Fermi surface are at 300 K, without spin–orbit coupling. The plasma frequency is Drude's, unscreened. All electrons are taken to have one mean free path λ, which isn't calculated. Correlations that make electrons heavier are left out.", "These are the figures of the magnetic order that is given, and can change much with that order.", "The remaining notes are on the crystal's structure and ground state.", "r²SCAN can give a metal moments that are too large, or that the real one lacks, and can choose the wrong order.", "r²SCAN's large moments on Mn made several metals' volumes over 5% too large in our tests."], "structure": {"cell": {"a": 3.121, "c": 8.699}, "sites": [["V", "1a", 0, 0, 0], ["Mn", "1a", 0, 0, 0.3507], ["Mn", "1b", 0.5, 0.5, 0.8542], ["Al", "1a", 0, 0, 0.6884], ["Al", "1b", 0.5, 0.5, 0.178], ["Al", "1b", 0.5, 0.5, 0.5084]], "relaxed_in": "r²SCAN", "starting_structure": "a calculated one from the Open Quantum Materials Database"}, "values": {"plasma_frequency_eV": 3.52, "rms_fermi_velocity_1e5_m_per_s": 4.16, "resistivity_times_mean_free_path_1e-16_ohm_m2": 17.4, "lowest_plasma_frequency_eV": 1.31, "highest_plasma_frequency_eV": 4.21, "resistivity_times_mean_free_path_along_best_axis_1e-16_ohm_m2": 12.3, "resistivity_times_mean_free_path_along_worst_axis_1e-16_ohm_m2": 94.2, "spin_polarisation_of_current_percent": -18}, "ground_state": {"method": "r²SCAN", "program": "dft", "energy_above_hull_meV_per_atom": 75, "magnetic_order": "ferrimagnetic"}, "notes_on_the_results": {"notes": ["The plasma frequency is 4.21 eV in the ab plane and 1.31 along c, with a root mean square of 3.52.", "The resistivity times λ is 12.3 × 10⁻¹⁶ Ω m² in the ab plane and 94.2 along c, with a harmonic mean of 17.4.", "The mean plasma frequency is 2.26 eV for the majority spin and 2.70 eV for the minority spin, which add in squares. In these sums the two spins have 0.22 and 0.17 states per eV and atom, with root-mean-square velocities of 3.57 and 4.78 × 10⁵ m/s. With one relaxation time, the current's spin polarisation is 18%, in favour of the minority spin."]}, "run_times": {"this_property": ["r²SCAN single point with band energies (6 atoms, 968 k-points, bands at 98 k-points, spin-polarised): 26 s on 4 vCPUs (AMD EPYC).", "r²SCAN single point with band energies, 2 runs (6 atoms, 968 k-points, spin-polarised): 12 s (bands at 234 k-points) and 14 s (bands at 320 k-points) on 16 vCPUs (AMD EPYC).", "BoltzTraP2, band interpolation and Boltzmann transport, 2 runs (6 atoms, 10 bands): 6 s (98 irreducible k-points) and 7 s (234 irreducible k-points) on 4 vCPUs (AMD EPYC).", "Together these used 9.5 vCPU-minutes."]}}